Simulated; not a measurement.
{"formula": "Mn3ClF5", "space_group": "Cmmm", "property": "band gap", "method": {"name": "HSE06, without phonons or spin–orbit coupling", "program": "dft"}, "notes": ["The least direct gap is taken within one spin.", "Excitations within a partly filled d shell can absorb light far below this gap.", "Coordinates of k are in the reciprocal axes of the conventional cell.", "The remaining notes are on the crystal's structure and ground state.", "r²SCAN+U can choose the wrong magnetic order, or give one to a crystal that really has none."], "values": {"band_gap_eV": 4.41, "gap_type": "between opposite spins", "valence_top_at": "zone-boundary point k = (0, 1, 0)", "conduction_bottom_at": "Γ", "least_direct_gap_eV": 4.5, "least_direct_gap_at": "Γ", "sizes_of_the_largest_moments_within_atomic_spheres_μB": {"Mn": 4.31}}, "structure": {"cell": {"a": 6.804, "b": 22.372, "c": 3.399}, "sites": [["Mn", "2a", 0, 0, 0], ["Mn", "2c", 0.5, 0, 0.5], ["Mn", "4i", 0, 0.3403, 0], ["Mn", "4j", 0, 0.1891, 0.5], ["Cl", "4i", 0, 0.1075, 0], ["F", "4h", 0.1969, 0, 0.5], ["F", "4i", 0, 0.2433, 0], ["F", "4i", 0, 0.4364, 0], ["F", "8q", 0.19, 0.3259, 0.5]], "relaxed_in": "r²SCAN+U (U = 1.7 eV on Mn)", "starting_structure": "a calculated one from the Alexandria database"}, "ground_state": {"method": "r²SCAN+U", "program": "dft", "energy_above_hull_meV_per_atom": 37, "band_gap_eV": 3.44, "magnetic_order": "ferrimagnetic"}, "notes_on_the_results": {"notes": ["The valence top is in the spin of the negative moments, and the conduction bottom in the other.", "At their nearest, the two edges' k-points lie 0.28 Å⁻¹ apart."], "on_the_method": {"known_error": "We have no test on such salts of divalent manganese, and in our tests on ten ionic halides without moments, to which it gave 4 to 6 eV, HSE06 was 1.1 to 2.6 eV narrower than the measured band gap."}}, "run_times": {"this_property": ["HSE06 single point with band energies (18 atoms, 18 k-points, bands at 5 k-points, spin-polarised): 14 s on 16 vCPUs (Intel Xeon 6975P-C)."]}}